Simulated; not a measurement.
{"material": "monolayer Sb₂Te₃ on NbS₂", "family": "contacts to monolayer semiconductors", "design": {"channel": "Sb2Te3", "contact": "NbS2", "face": null}, "system": "monolayer Sb₂Te₃ on NbS₂", "channel": "Sb₂Te₃", "contact": "NbS₂", "contact_structure": "2H", "contact_face": "(0001)", "method": "One unstrained sheet on a slab of the contact, relaxed in r²SCAN+rVV10 by our DFT code, with 0.1 eV of Gaussian smearing, from a structure that the learned potential PET-MAD had chosen and relaxed. The free sheet's HSE06 band edges, with spin–orbit shifts from r²SCAN in VASP, are placed by the electrostatic potential at the sheet's innermost atoms. The values are the cells' weighted mean.", "check_against_measurements": {"summary": "Against published spectra of 18 monolayers on clean conductors (such as those of Bruix et al.), hole barriers were 0.20 eV off (root mean square, and 0.64 at worst), and the change from one channel to another 0.13 eV off, while three monolayer transistors' electron barriers (Xing et al. and Liu et al.) were 0.16 to 0.63 eV under the calculated ones. The change from one contact to another is much less sure: in those spectra it was 0.23 eV off, no better than predicting no change (0.20), and in devices, mostly of thicker flakes that were calculated as one sheet, it was 0.34 eV off against 0.42, a gain that rests on one laboratory's series, with only 5 of 14 large calculated changes measured at half their size or more. One more measured contact gave no result, as its relaxation didn't settle. A later comparison, with one spectrum each of MoSSe, WSSe, PtTe₂, phosphorene, arsenene and PbI₂ (such as that of Sakano et al.), was worse: their hole barriers were 0.38 eV off (0.73 for phosphorene), and a change of channel 0.41 eV, against 0.73 for predicting none. Beyond those, only the dichalcogenides of Mo and W, PtSe₂, InSe and GaSe were compared. The other properties, the metallic compounds and most of the other contacts weren't.", "properties": {"electron barrier": {"bar": "missed, with an error of 0.23 eV in a change of contact in spectra, against 0.20 for predicting no change, though it met the bar in devices and, over all the spectra, for a change of channel", "least_change_taken_as_resolved": "0.45 eV"}, "hole barrier": {"bar": "missed, with an error of 0.23 eV in a change of contact in spectra, against 0.20 for predicting no change, though it met the bar in devices and, over all the spectra, for a change of channel", "least_change_taken_as_resolved": "0.45 eV"}}, "failed": {"a barrier's change between two contacts, against spectra": "an error in a change of 0.23 eV, against a bar of 0.40 and 0.20 for predicting no change, though it beat that against devices"}}, "limits": "This is an ideal, clean and static contact to an undoped sheet, unlike a metal that is evaporated straight onto one. The free sheet's edges are moved rigidly, which leaves out the contact's screening of the gap and the mixing of their states. Barriers read from transistors can be far lower. Only pure Fe, Co and Ni have spin, and no charge density wave is looked for, though a contact's free top layer can relax into one. The sheet can shift one thin slab's work function by up to about 0.3 eV.", "definitions": "The electron barrier is the sheet's conduction edge less the Fermi level, and the hole barrier the Fermi level less its valence edge. The spacing is between the two facing planes of atoms. The work of separation parts the two without letting either relax.", "free_sheet": {"structure": "quintuple layer", "lattice_A": [4.263, 4.263], "ionisation_energy_eV": 5.16, "electron_affinity_eV": 4.426}, "values": {"electron_barrier_eV": 0.572, "hole_barrier_eV": 0.162, "work_function_of_slab_underside_eV": 6.287, "vacuum_level_change_on_adding_sheet_eV": -1.263, "rigid_work_of_separation_J_per_m2": 0.348, "spacing_between_outer_planes_A": 3.207}, "cells": [{"contact_thickness": "2 layers", "contact_strains": [-0.0348, -0.0348], "area_A2": 62.96, "weight": 0.297, "values": {"electron_barrier_eV": 0.574, "hole_barrier_eV": 0.16, "work_function_of_slab_underside_eV": 6.224, "vacuum_level_change_on_adding_sheet_eV": -1.193, "rigid_work_of_separation_J_per_m2": 0.355, "spacing_between_outer_planes_A": 3.217}, "largest_force_eV_per_A": 0.002, "structure_from_learned_potential": {"cell_A": [[8.527, 0.0, 0.0], [-4.263, 7.384, 0.0], [0.0, 0.0, 34.134]], "symbols": ["Sb", "Sb", "Te", "Te", "Te", "Sb", "Sb", "Te", "Te", "Te", "Sb", "Sb", "Te", "Te", "Te", "Sb", "Sb", "Te", "Te", "Te", "S", "S", "S", "S", "S", "S", "S", "Nb", "Nb", "Nb", "Nb", "Nb", "Nb", "Nb", "S", "S", "S", "S", "S", "S", "S", "S", "S", "S", "S", "S", "S", "S", "Nb", "Nb", "Nb", "Nb", "Nb", "Nb", "Nb", "S", "S", "S", "S", "S", "S", "S"], "positions_A": [[3.084, 6.76, 21.413], [3.079, 9.225, 25.411], [5.209, 7.979, 23.445], [3.08, 6.77, 27.134], [3.111, 9.227, 19.731], [0.961, 10.462, 21.42], [0.947, 12.916, 25.441], [3.082, 11.698, 23.446], [0.945, 10.445, 27.133], [0.944, 12.927, 19.713], [7.346, 6.77, 21.412], [7.342, 9.222, 25.409], [9.474, 8.001, 23.436], [7.35, 6.766, 27.134], [7.35, 9.261, 19.738], [5.216, 10.454, 21.462], [5.211, 12.916, 25.414], [7.355, 11.69, 23.447], [5.21, 10.459, 27.124], [5.206, 12.88, 19.736], [-0.009, -0.001, 16.47], [3.035, 1.035, 16.432], [0.604, 3.162, 16.473], [-1.821, 5.27, 16.456], [6.067, 2.112, 16.452], [3.639, 4.217, 16.474], [1.213, 6.344, 16.433], [1.202, 1.407, 14.862], [4.25, 2.466, 14.858], [1.819, 4.564, 14.867], [-0.617, 6.671, 14.838], [-1.22, 3.51, 14.866], [4.864, 5.622, 14.876], [6.702, 0.358, 14.854], [-0.002, -0.008, 13.272], [3.032, 1.057, 13.263], [0.6, 3.164, 13.272], [-1.845, 5.262, 13.269], [6.08, 2.11, 13.268], [3.645, 4.224, 13.275], [1.217, 6.324, 13.263], [-0.609, 1.758, 10.189], [2.436, 2.813, 10.189], [0.0, 4.923, 10.189], [-2.436, 7.033, 10.189], [5.481, 3.868, 10.189], [3.045, 5.978, 10.189], [4.872, 0.703, 10.189], [1.218, 1.406, 8.598], [4.263, 2.461, 8.598], [1.827, 4.571, 8.598], [-0.609, 6.681, 8.598], [-1.218, 3.516, 8.598], [4.872, 5.626, 8.598], [6.7, 0.352, 8.598], [-0.609, 1.758, 7.0], [2.436, 2.813, 7.0], [0.0, 4.923, 7.0], [-2.436, 7.033, 7.0], [5.481, 3.868, 7.0], [3.045, 5.978, 7.0], [4.872, 0.703, 7.0]]}, "structure_after_dft": {"cell_A": [[8.527, 0.0, 0.0], [-4.263, 7.384, 0.0], [0.0, 0.0, 34.134]], "symbols": ["Sb", "Sb", "Te", "Te", "Te", "Sb", "Sb", "Te", "Te", "Te", "Sb", "Sb", "Te", "Te", "Te", "Sb", "Sb", "Te", "Te", "Te", "S", "S", "S", "S", "S", "S", "S", "Nb", "Nb", "Nb", "Nb", "Nb", "Nb", "Nb", "S", "S", "S", "S", "S", "S", "S", "S", "S", "S", "S", "S", "S", "S", "Nb", "Nb", "Nb", "Nb", "Nb", "Nb", "Nb", "S", "S", "S", "S", "S", "S", "S"], "positions_A": [[3.087, 6.764, 21.312], [3.081, 9.224, 25.313], [5.21, 7.982, 23.333], [3.081, 6.768, 27.013], [3.103, 9.228, 19.623], [0.953, 10.464, 21.317], [0.95, 12.921, 25.311], [3.082, 11.698, 23.334], [0.95, 10.453, 27.013], [0.94, 12.926, 19.614], [7.341, 6.763, 21.316], [7.351, 9.228, 25.306], [9.473, 8.0, 23.329], [7.348, 6.767, 27.011], [7.346, 9.253, 19.634], [5.213, 10.456, 21.341], [5.211, 12.921, 25.308], [7.354, 11.691, 23.332], [5.213, 10.459, 27.01], [5.203, 12.885, 19.631], [0.001, -0.004, 16.424], [3.046, 1.038, 16.379], [0.611, 3.165, 16.43], [-1.819, 5.27, 16.413], [6.074, 2.11, 16.403], [3.651, 4.218, 16.429], [1.223, 6.342, 16.381], [1.206, 1.41, 14.815], [4.248, 2.47, 14.807], [1.826, 4.564, 14.817], [-0.609, 6.664, 14.792], [-1.211, 3.506, 14.818], [4.875, 5.62, 14.824], [6.715, 0.366, 14.806], [0.009, -0.009, 13.225], [3.04, 1.053, 13.22], [0.608, 3.166, 13.225], [-1.835, 5.261, 13.223], [6.084, 2.113, 13.223], [3.652, 4.227, 13.225], [1.229, 6.33, 13.22], [-0.609, 1.758, 10.332], [2.436, 2.813, 10.332], [0.0, 4.923, 10.332], [-2.436, 7.033, 10.332], [5.481, 3.868, 10.332], [3.045, 5.978, 10.332], [4.872, 0.703, 10.332], [1.218, 1.406, 8.747], [4.263, 2.461, 8.747], [1.827, 4.571, 8.747], [-0.609, 6.681, 8.747], [-1.218, 3.516, 8.747], [4.872, 5.626, 8.747], [6.7, 0.352, 8.747], [-0.609, 1.758, 7.146], [2.436, 2.813, 7.146], [0.0, 4.923, 7.146], [-2.436, 7.033, 7.146], [5.481, 3.868, 7.146], [3.045, 5.978, 7.146], [4.872, 0.703, 7.146]]}}, {"contact_thickness": "2 layers", "contact_strains": [0.0147, 0.0147], "area_A2": 188.89, "weight": 0.703, "values": {"electron_barrier_eV": 0.571, "hole_barrier_eV": 0.163, "work_function_of_slab_underside_eV": 6.314, "vacuum_level_change_on_adding_sheet_eV": -1.292, "rigid_work_of_separation_J_per_m2": 0.345, "spacing_between_outer_planes_A": 3.203}, "largest_force_eV_per_A": 0.034, "structure_from_learned_potential": {"cell_A": [[0.0, 14.769, 0.0], [-12.79, -7.384, 0.0], [0.0, 0.0, 33.836]], "symbols": ["Sb", "Sb", "Te", "Te", "Te", "Sb", "Sb", "Te", "Te", "Te", "Sb", "Sb", "Te", "Te", "Te", "Sb", "Sb", "Te", "Te", "Te", "Sb", "Sb", "Te", "Te", "Te", "Sb", "Sb", "Te", "Te", "Te", "Sb", "Sb", "Te", "Te", "Te", "Sb", "Sb", "Te", "Te", "Te", "Sb", "Sb", "Te", "Te", "Te", "Sb", "Sb", "Te", "Te", "Te", "Sb", "Sb", "Te", "Te", "Te", "Sb", "Sb", "Te", "Te", "Te", "S", "S", "S", "S", "S", "S", "S", "S", "S", "S", "S", "S", "S", "S", "S", "S", "S", "S", "S", "Nb", "Nb", "Nb", "Nb", "Nb", "Nb", "Nb", "Nb", "Nb", "Nb", "Nb", "Nb", "Nb", "Nb", "Nb", "Nb", "Nb", "Nb", "Nb", "S", "S", "S", "S", "S", "S", "S", "S", "S", "S", "S", "S", "S", "S", "S", "S", "S", "S", "S", "S", "S", "S", "S", "S", "S", "S", "S", "S", "S", "S", "S", "S", "S", "S", "S", "S", "S", "S", "Nb", "Nb", "Nb", "Nb", "Nb", "Nb", "Nb", "Nb", "Nb", "Nb", "Nb", "Nb", "Nb", "Nb", "Nb", "Nb", "Nb", "Nb", "Nb", "S", "S", "S", "S", "S", "S", "S", "S", "S", "S", "S", "S", "S", "S", "S", "S", "S", "S", "S"], "positions_A": [[-23.16, 3.778, 21.118], [-23.156, 6.246, 25.109], [-21.026, 5.02, 23.128], [-23.164, 3.79, 26.825], [-23.164, 6.249, 19.428], [-18.877, 3.778, 21.12], [-18.894, 6.246, 25.113], [-16.762, 5.014, 23.134], [-18.89, 3.782, 26.829], [-18.852, 6.226, 19.42], [-21.009, 7.478, 21.117], [-21.021, 9.941, 25.113], [-18.891, 8.704, 23.138], [-21.02, 7.474, 26.826], [-20.987, 9.967, 19.422], [-23.149, 11.186, 21.122], [-23.148, 13.631, 25.117], [-21.016, 12.398, 23.151], [-23.148, 11.178, 26.826], [-23.147, 13.64, 19.423], [-16.748, 7.472, 21.129], [-16.761, 9.945, 25.118], [-14.626, 8.714, 23.131], [-16.756, 7.469, 26.824], [-16.745, 9.943, 19.425], [-18.884, 11.173, 21.12], [-18.889, 13.632, 25.119], [-16.754, 12.406, 23.157], [-18.888, 11.167, 26.832], [-18.881, 13.631, 19.423], [-21.022, 14.865, 21.122], [-21.02, 17.32, 25.113], [-18.893, 16.097, 23.157], [-21.026, 14.868, 26.831], [-21.021, 17.291, 19.421], [-12.502, 7.478, 21.127], [-12.496, 9.942, 25.115], [-10.364, 8.716, 23.135], [-12.5, 7.484, 26.823], [-12.522, 9.926, 19.421], [-14.635, 11.166, 21.123], [-14.632, 13.631, 25.117], [-12.491, 12.413, 23.13], [-14.632, 11.17, 26.829], [-14.655, 13.65, 19.422], [-16.758, 14.864, 21.119], [-16.762, 17.317, 25.119], [-14.621, 16.098, 23.143], [-16.754, 14.864, 26.836], [-16.752, 17.319, 19.424], [-12.499, 14.872, 21.117], [-12.496, 17.32, 25.114], [-10.354, 16.09, 23.126], [-12.49, 14.87, 26.828], [-12.497, 17.364, 19.421], [-14.617, 18.562, 21.129], [-14.629, 21.014, 25.119], [-12.487, 19.785, 23.13], [-14.616, 18.558, 26.826], [-14.621, 21.02, 19.42], [-11.492, -4.189, 16.152], [-8.177, -3.792, 16.133], [-10.174, -1.11, 16.052], [-12.187, 1.563, 16.133], [-6.867, -0.71, 16.113], [-8.865, 1.956, 16.113], [-10.859, 4.672, 16.208], [-3.482, -0.322, 16.233], [-5.504, 2.38, 16.205], [-7.51, 5.082, 16.233], [-9.504, 7.838, 16.224], [-0.073, 0.057, 16.248], [-2.084, 2.789, 16.229], [-4.114, 5.492, 16.249], [-6.156, 8.23, 16.245], [-0.713, 5.882, 16.154], [-2.765, 8.591, 16.227], [-4.833, 11.346, 16.212], [-1.439, 11.69, 16.239], [-9.955, -3.07, 14.552], [-6.583, -2.668, 14.602], [-8.612, 0.055, 14.524], [-10.643, 2.773, 14.599], [-5.243, 0.445, 14.642], [-7.272, 3.165, 14.642], [-9.293, 5.88, 14.689], [-1.881, 0.823, 14.707], [-3.901, 3.545, 14.696], [-5.922, 6.267, 14.713], [-7.936, 8.986, 14.663], [-11.306, -6.176, 14.673], [-0.534, 3.924, 14.636], [-2.557, 6.649, 14.674], [-4.571, 9.377, 14.697], [-11.987, -0.345, 14.552], [-1.216, 9.764, 14.66], [-3.226, 12.49, 14.696], [-12.658, 5.49, 14.7], [-11.556, -4.266, 13.084], [-8.14, -3.872, 13.07], [-10.194, -1.129, 13.006], [-12.232, 1.625, 13.068], [-6.779, -0.732, 13.053], [-8.834, 2.031, 13.052], [-10.872, 4.748, 13.128], [-3.434, -0.349, 13.148], [-5.463, 2.393, 13.126], [-7.494, 5.127, 13.149], [-9.517, 7.813, 13.142], [-0.103, 0.04, 13.16], [-2.13, 2.744, 13.146], [-4.145, 5.482, 13.163], [-6.133, 8.196, 13.16], [-0.803, 5.855, 13.086], [-2.794, 8.591, 13.144], [-4.763, 11.301, 13.132], [-1.436, 11.719, 13.152], [-11.668, -2.332, 10.083], [-8.302, -1.943, 10.083], [-10.322, 0.777, 10.083], [-12.341, 3.498, 10.083], [-6.956, 1.166, 10.083], [-8.975, 3.886, 10.083], [-10.995, 6.607, 10.083], [-3.59, 1.555, 10.083], [-5.61, 4.275, 10.083], [-7.629, 6.996, 10.083], [-9.648, -5.052, 10.083], [-0.224, 1.943, 10.083], [-2.244, 4.664, 10.083], [-4.263, 7.384, 10.083], [-6.283, 10.105, 10.083], [-0.898, 7.773, 10.083], [-2.917, 10.493, 10.083], [-4.936, -1.555, 10.083], [-1.571, 13.603, 10.083], [-9.873, -3.109, 8.547], [-6.507, -2.72, 8.547], [-8.527, 0.0, 8.547], [-10.546, 2.72, 8.547], [-5.161, 0.389, 8.547], [-7.18, 3.109, 8.547], [-9.2, 5.83, 8.547], [-1.795, 0.777, 8.547], [-3.814, 3.498, 8.547], [-5.834, 6.218, 8.547], [-7.854, 8.939, 8.547], [-11.219, -6.218, 8.547], [-0.449, 3.886, 8.547], [-2.468, 6.607, 8.547], [-4.488, 9.328, 8.547], [-11.892, -0.389, 8.547], [-1.122, 9.716, 8.547], [-3.141, 12.437, 8.547], [-12.566, 5.441, 8.547], [-11.668, -2.332, 7.0], [-8.302, -1.943, 7.0], [-10.322, 0.777, 7.0], [-12.341, 3.498, 7.0], [-6.956, 1.166, 7.0], [-8.975, 3.886, 7.0], [-10.995, 6.607, 7.0], [-3.59, 1.555, 7.0], [-5.61, 4.275, 7.0], [-7.629, 6.996, 7.0], [-9.648, -5.052, 7.0], [-0.224, 1.943, 7.0], [-2.244, 4.664, 7.0], [-4.263, 7.384, 7.0], [-6.283, 10.105, 7.0], [-0.898, 7.773, 7.0], [-2.917, 10.493, 7.0], [-4.936, -1.555, 7.0], [-1.571, 13.603, 7.0]]}, "structure_after_dft": {"cell_A": [[0.0, 14.769, 0.0], [-12.79, -7.384, 0.0], [0.0, 0.0, 33.836]], "symbols": ["Sb", "Sb", "Te", "Te", "Te", "Sb", "Sb", "Te", "Te", "Te", "Sb", "Sb", "Te", "Te", "Te", "Sb", "Sb", "Te", "Te", "Te", "Sb", "Sb", "Te", "Te", "Te", "Sb", "Sb", "Te", "Te", "Te", "Sb", "Sb", "Te", "Te", "Te", "Sb", "Sb", "Te", "Te", "Te", "Sb", "Sb", "Te", "Te", "Te", "Sb", "Sb", "Te", "Te", "Te", "Sb", "Sb", "Te", "Te", "Te", "Sb", "Sb", "Te", "Te", "Te", "S", "S", "S", "S", "S", "S", "S", "S", "S", "S", "S", "S", "S", "S", "S", "S", "S", "S", "S", "Nb", "Nb", "Nb", "Nb", "Nb", "Nb", "Nb", "Nb", "Nb", "Nb", "Nb", "Nb", "Nb", "Nb", "Nb", "Nb", "Nb", "Nb", "Nb", "S", "S", "S", "S", "S", "S", "S", "S", "S", "S", "S", "S", "S", "S", "S", "S", "S", "S", "S", "S", "S", "S", "S", "S", "S", "S", "S", "S", "S", "S", "S", "S", "S", "S", "S", "S", "S", "S", "Nb", "Nb", "Nb", "Nb", "Nb", "Nb", "Nb", "Nb", "Nb", "Nb", "Nb", "Nb", "Nb", "Nb", "Nb", "Nb", "Nb", "Nb", "Nb", "S", "S", "S", "S", "S", "S", "S", "S", "S", "S", "S", "S", "S", "S", "S", "S", "S", "S", "S"], "positions_A": [[-23.163, 3.781, 21.077], [-23.153, 6.25, 25.058], [-21.024, 5.016, 23.062], [-23.161, 3.797, 26.762], [-23.171, 6.253, 19.386], [-18.873, 3.776, 21.064], [-18.888, 6.247, 25.062], [-16.761, 5.016, 23.077], [-18.895, 3.786, 26.765], [-18.862, 6.221, 19.379], [-21.016, 7.481, 21.088], [-21.012, 9.943, 25.06], [-18.883, 8.706, 23.075], [-21.019, 7.472, 26.762], [-20.991, 9.971, 19.381], [-23.154, 11.194, 21.062], [-23.144, 13.63, 25.063], [-21.015, 12.396, 23.097], [-23.142, 11.173, 26.762], [-23.146, 13.654, 19.36], [-16.745, 7.468, 21.061], [-16.754, 9.949, 25.063], [-14.623, 8.713, 23.079], [-16.759, 7.465, 26.762], [-16.759, 9.942, 19.36], [-18.885, 11.179, 21.058], [-18.884, 13.631, 25.054], [-16.752, 12.405, 23.115], [-18.889, 11.161, 26.767], [-18.879, 13.637, 19.36], [-21.022, 14.868, 21.054], [-21.019, 17.317, 25.063], [-18.893, 16.089, 23.108], [-21.029, 14.87, 26.766], [-21.024, 17.296, 19.371], [-12.502, 7.478, 21.061], [-12.494, 9.943, 25.062], [-10.363, 8.708, 23.078], [-12.498, 7.484, 26.76], [-12.528, 9.935, 19.368], [-14.64, 11.16, 21.053], [-14.632, 13.64, 25.059], [-12.494, 12.41, 23.072], [-14.626, 11.17, 26.764], [-14.655, 13.641, 19.366], [-16.756, 14.859, 21.052], [-16.763, 17.318, 25.058], [-14.628, 16.1, 23.096], [-16.752, 14.866, 26.768], [-16.747, 17.298, 19.366], [-12.499, 14.867, 21.071], [-12.498, 17.324, 25.065], [-10.358, 16.096, 23.061], [-12.481, 14.87, 26.764], [-12.491, 17.352, 19.364], [-14.611, 18.561, 21.057], [-14.627, 21.018, 25.064], [-12.492, 19.786, 23.074], [-14.616, 18.556, 26.762], [-14.616, 21.008, 19.352], [-11.415, -4.255, 16.147], [-8.085, -3.824, 16.115], [-10.072, -1.164, 16.033], [-12.084, 1.524, 16.114], [-6.76, -0.777, 16.084], [-8.779, 1.889, 16.116], [-10.762, 4.635, 16.223], [-3.366, -0.382, 16.176], [-5.417, 2.327, 16.142], [-7.405, 5.034, 16.196], [-9.398, 7.782, 16.168], [0.005, -0.014, 16.201], [-2.004, 2.728, 16.239], [-4.036, 5.437, 16.204], [-6.052, 8.176, 16.201], [-0.607, 5.814, 16.169], [-2.683, 8.524, 16.182], [-4.728, 11.289, 16.226], [-1.352, 11.656, 16.19], [-9.881, -3.145, 14.543], [-6.432, -2.754, 14.584], [-8.506, 0.026, 14.515], [-10.528, 2.771, 14.595], [-5.145, 0.372, 14.599], [-7.236, 3.12, 14.612], [-9.232, 5.776, 14.649], [-1.787, 0.833, 14.658], [-3.742, 3.478, 14.653], [-5.838, 6.218, 14.664], [-7.818, 8.968, 14.629], [-11.229, -6.207, 14.638], [-0.48, 3.863, 14.626], [-2.425, 6.557, 14.649], [-4.488, 9.396, 14.654], [-11.932, -0.41, 14.551], [-1.124, 9.717, 14.631], [-3.192, 12.399, 14.646], [-12.516, 5.414, 14.66], [-11.472, -4.307, 13.066], [-8.059, -3.882, 13.054], [-10.096, -1.172, 13.016], [-12.115, 1.574, 13.074], [-6.7, -0.793, 13.038], [-8.766, 1.962, 13.026], [-10.773, 4.694, 13.069], [-3.317, -0.399, 13.12], [-5.386, 2.354, 13.122], [-7.391, 5.079, 13.115], [-9.408, 7.77, 13.139], [-0.013, -0.025, 13.139], [-2.028, 2.709, 13.079], [-4.053, 5.44, 13.142], [-6.032, 8.151, 13.13], [-0.682, 5.795, 13.059], [-2.698, 8.519, 13.141], [-4.674, 11.252, 13.049], [-1.341, 11.677, 13.134], [-11.668, -2.332, 10.177], [-8.302, -1.943, 10.177], [-10.322, 0.777, 10.177], [-12.341, 3.498, 10.177], [-6.956, 1.166, 10.177], [-8.975, 3.886, 10.177], [-10.995, 6.607, 10.177], [-3.59, 1.555, 10.177], [-5.61, 4.275, 10.177], [-7.629, 6.996, 10.177], [-9.648, -5.052, 10.177], [-0.224, 1.943, 10.177], [-2.244, 4.664, 10.177], [-4.263, 7.384, 10.177], [-6.283, 10.105, 10.177], [-0.898, 7.773, 10.177], [-2.917, 10.493, 10.177], [-4.936, -1.555, 10.177], [-1.571, 13.603, 10.177], [-9.873, -3.109, 8.644], [-6.507, -2.72, 8.644], [-8.527, 0.0, 8.644], [-10.546, 2.72, 8.644], [-5.161, 0.389, 8.644], [-7.18, 3.109, 8.644], [-9.2, 5.83, 8.644], [-1.795, 0.777, 8.644], [-3.814, 3.498, 8.644], [-5.834, 6.218, 8.644], [-7.854, 8.939, 8.644], [-11.219, -6.218, 8.644], [-0.449, 3.886, 8.644], [-2.468, 6.607, 8.644], [-4.488, 9.328, 8.644], [-11.892, -0.389, 8.644], [-1.122, 9.716, 8.644], [-3.141, 12.437, 8.644], [-12.566, 5.441, 8.644], [-11.668, -2.332, 7.1], [-8.302, -1.943, 7.1], [-10.322, 0.777, 7.1], [-12.341, 3.498, 7.1], [-6.956, 1.166, 7.1], [-8.975, 3.886, 7.1], [-10.995, 6.607, 7.1], [-3.59, 1.555, 7.1], [-5.61, 4.275, 7.1], [-7.629, 6.996, 7.1], [-9.648, -5.052, 7.1], [-0.224, 1.943, 7.1], [-2.244, 4.664, 7.1], [-4.263, 7.384, 7.1], [-6.283, 10.105, 7.1], [-0.898, 7.773, 7.1], [-2.917, 10.493, 7.1], [-4.936, -1.555, 7.1], [-1.571, 13.603, 7.1]]}}], "notes_on_the_results": {"notes": ["in the second cell, the contact's top layer has distorted, by up to 0.13 Å, as in a charge density wave that fits this cell or by the sheet's pull, while the slab's bottom was held flat, so the barriers and the step in the vacuum level include any change that this makes in the contact"]}, "run_times": ["starting structure from the learned potential PET-MAD, 2 runs (62 to 174 atoms): 29 to 64 s each on 16 vCPUs (AMD EPYC).", "r²SCAN+rVV10 relaxation in our DFT code (62 atoms): 376 s on 16 vCPUs (AMD EPYC).", "r²SCAN+rVV10 single point in our DFT code (62 atoms): 326 s on 16 vCPUs (Intel Xeon).", "r²SCAN+rVV10 single points on the whole and its two parts in our DFT code (62 atoms): 153 s on 16 vCPUs (AMD EPYC).", "r²SCAN+rVV10 relaxation in our DFT code (174 atoms): 5,733 s on 60 vCPUs (Intel Xeon).", "r²SCAN+rVV10 single point in our DFT code (174 atoms): 631 s on 60 vCPUs (Intel Xeon).", "r²SCAN+rVV10 single points on the whole and its two parts in our DFT code (174 atoms): 358 s on 60 vCPUs (AMD EPYC)."]}